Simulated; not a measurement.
{"title": "First ligand exchange, on amorphous SiO₂ with 4.1 OH per nm²: SiH₃(NSi₂H₆) binds at O–H and loses NSi₂H₆ as disilazane", "sort": "first ligand exchange", "process": "Steps of this sort occur in a precursor's half-cycle of atomic layer deposition. These molecules and this surface are one of many combinations that were calculated for comparison, and need not be a working process.", "equation": "O–H* + SiH₃(NSi₂H₆) → O–SiH₃* + disilazane", "notation": "A star marks what is bound to the surface. NSi₂H₆ is disilylamido.", "surface": "amorphous SiO₂ with 4.1 OH per nm²", "molecules": ["SiH₃(NSi₂H₆), trisilylamine (TSA)", "disilazane"], "series": [{"series": "on several surfaces: SiH₃(NSi₂H₆) binds at X–H and loses NSi₂H₆ as disilazane", "what_changes": "the surface", "here": "amorphous SiO₂ with 4.1 OH per nm²"}, {"series": "on amorphous SiO₂ with 4.1 OH per nm²: SiH₃L binds at O–H and loses L as HL", "what_changes": "the ligand L", "here": "NSi₂H₆"}, {"series": "on amorphous SiO₂ with 4.1 OH per nm²: SiH₃(NSi₂H₆) binds at O–H and loses L as HL", "what_changes": "which ligand L reacts", "here": "NSi₂H₆"}], "method": {"slab": "The slab was cut from a glass that the learned potential PET-MAD-S 1.6 quenched from the melt, and that r²SCAN+rVV10 relaxed to zero stress. Its lower part is held, and the cut bonds there are capped with H or OH. That potential chose which silanols to condense, and annealed the top, and r²SCAN+rVV10 then chose among several forms. This is one patch of 1.5 nm² of one glass, whose sites differ from each other and from other patches'. It has strained small rings, and hollows about 5 Å deep. For this record DFT relaxed all but the 34 held atoms of the slab's 101 (Si₂₉H₁₂O₆₀), in a periodic cell of 12.05 by 12.04 Å at 91° (1.45 nm²) that is 27.5 Å high.", "dft": "Plane-wave PAW DFT in our DFT code, with a cutoff of 540 eV (around which the plane waves fade out), the Γ point alone, Gaussian smearing of 0.01 eV and a dipole correction. Each gas is one molecule in a box, at the same cutoff. Structures were converged on r²SCAN+rVV10's own forces, to 0.03 eV/Å unless a doubt says otherwise, by our optimiser, in which a learned potential only chooses the next point. Each energy is then a single point with a search for lower electronic states, magnetic ones included. The values in HSE06-D3(BJ), rev-vdW-DF2, RPBE and ωB97M-V are such single points on r²SCAN+rVV10's structures, and not those methods' own minima or saddles. RPBE has no dispersion term, so can put a state that dispersion binds, as it does a large adsorbed molecule, far too high.", "search": "Paths were searched with the potential PET-MAD (PET-MAD-S 1.6, learned from r²SCAN without spin), with D3(BJ) added. From 7 choices of reacting atoms it relaxed 278 poses with the bonds half made, tried to climb from 36 of them to saddles, and drove the bonds from 20 other starts, and found 53 paths, repeats included. The choices were of these sorts: at an OH bonded to one Si, with that group's own hydrogen; at an OH bonded to one Si, whose proton is passed on by an OH bonded to one Si. A second learned potential made 191 further searches for saddles and relaxed 200 poses of the adsorbed gas. 10 of the lowest paths were then tried in DFT. The record gives one that runs downhill from the gas if there is one, and otherwise the lowest, preferring those without side reactions. Each saddle has a negative curvature in DFT, and was followed down on both sides. A lower path, or another reaction altogether, may exist. Any barrier between the gas and the path's start wasn't searched for in DFT.", "clusters": "A value “on a cluster” is the slab's in ωB97M-V, plus the named method's less ωB97M-V's on H17NO2Si5, which is cut from each structure around the reacting atoms, with H on its 6 cut bonds. A gas is its own cluster. Those runs are our DFT code's, all-electron and scalar-relativistic, with the functionals in x2c-TZVPPall with added diffuse functions, and with no counterpoise correction. CCSD(T) is on restricted Hartree–Fock orbitals, with a frozen core and frozen natural orbitals, in x2c-TZVPPall, and MP2 adds the step to x2c-QZVPPall with diffuse functions, without extrapolating. Whatever the cluster leaves out, such as most of a molecule's binding by dispersion, stays the hybrid's. As a test of the cut, the change from r²SCAN+rVV10 to ωB97M-V in the barrier differs by 0.04 eV between cluster and slab, or 7% of that value.", "zero_point_terms": "They are harmonic, from the vibrations of 19 atoms at and around the reacting bonds, with all the others held. Each is for r²SCAN+rVV10's own states, and needn't suit a method whose value is between others.", "warnings": "The optimiser's points go through the program's interface for dynamics, which can warn of a trajectory's energy whenever the search jumps to an unrelated structure. A real change of electronic state at a given structure shows against its single point, and is then listed as a doubt."}, "known_errors": ["This sort of step missed our check against measurements. Against 4 measured apparent activation energies, of silanes with silica's OH and of water with Al–CH₃, with zero-point terms added, r²SCAN+rVV10 was off by 0.27 eV on average (31% of their mean size), and too low in 2. On the same structures the error was 0.26 eV (30%) in HSE06-D3(BJ), 0.28 eV (33%) in rev-vdW-DF2, 0.48 eV (56%) in RPBE. Of 5 differences over 0.3 eV between those cases, r²SCAN+rVV10 had the right sign in 3, and was off by 0.45 eV (55%) on average. One reference was measured in supercritical CO₂, and one is our slope through two measured rates. No barrier of a metal precursor, or on a nitride, was checked. As a rough test of energies, one molecule's ligand exchanges in r²SCAN+rVV10 released this share of a whole cycle's measured heat, which includes the film's condensation: 72% for Al₂O₃.", "In 97 random steps of this kind, searched with one potential, a second search with twice the tries found a path more than 0.1 eV lower, or one with no barrier, in 16, where barriers averaged 0.9 eV. Three slower ones hadn't ended, and neither search can find a mechanism that wasn't among its routes.", "On our structures, mostly of non-metals, VASP's single points repeated 133 of r²SCAN+rVV10's barriers to 0.008 eV on average (1% of their mean size), and 159 reaction energies to 0.012 eV (1%). A finer k-mesh moved such values by under 0.01 eV on average (under 1%), and by 0.17 eV at most.", "Energies are electronic ones, extrapolated to no smearing, with no zero-point, thermal or entropy terms and no spin–orbit coupling. They hold for this slab and coverage, and the slab's size wasn't varied for this case."], "reacting_bonds": {"site_and_mechanism": "at an OH bonded to one Si, whose proton is passed on by an OH bonded to one Si", "bonds_to_form": ["H97–N107", "Si102–O98", "H99–O96"], "bonds_to_break": ["O96–H97", "O98–H99"], "bonds_free_to_break_or_stay": ["Si102–N107"]}, "outcome": "One saddle was found on the path.", "values": [{"quantity": "barrier", "definition": "The energy of the saddle less that of the adsorbed complex. The path itself starts 0.09 eV above the latter, and no barrier between those two was calculated.", "eV": {"r²SCAN+rVV10": 0.59, "CCSD(T) on a cluster": 0.74, "HSE06-D3(BJ)": 0.72, "rev-vdW-DF2": 0.5, "RPBE": 0.52, "ωB97M-V": 0.66}, "agreement": "The slab's 4 methods with dispersion span 0.22 eV, or 37% of r²SCAN+rVV10's value.", "zero_point_term_to_add_eV": {"r²SCAN+rVV10": -0.06}}, {"quantity": "saddle's energy from the gas", "definition": "The energy of the saddle less that of the reactants apart. It's negative where the saddle lies below the gas's level.", "eV": {"r²SCAN+rVV10": -0.07, "CCSD(T) on a cluster": 0.03, "HSE06-D3(BJ)": -0.16, "rev-vdW-DF2": -0.15, "RPBE": 0.86, "ωB97M-V": -0.07}, "agreement": "The slab's 4 methods with dispersion agree on the sign, and span 0.09 eV. RPBE, without dispersion, has the opposite sign to r²SCAN+rVV10. CCSD(T) on a cluster has the opposite sign to r²SCAN+rVV10.", "zero_point_term_to_add_eV": {"r²SCAN+rVV10": -0.02}}, {"quantity": "reverse barrier", "definition": "The energy of the saddle less that of the path's end.", "eV": {"r²SCAN+rVV10": 0.95, "CCSD(T) on a cluster": 1.11, "HSE06-D3(BJ)": 0.97, "rev-vdW-DF2": 0.8, "RPBE": 1.03, "ωB97M-V": 1.03}, "agreement": "The slab's 4 methods with dispersion span 0.23 eV, or 24% of r²SCAN+rVV10's value.", "zero_point_term_to_add_eV": {"r²SCAN+rVV10": -0.06}}, {"quantity": "largest rise", "definition": "Each method's own largest rise from one state to a later one, between the reactants and the products, among the states that it calculated. In r²SCAN+rVV10 it's from the adsorbed complex to the saddle.", "eV": {"r²SCAN+rVV10": 0.59, "CCSD(T) on a cluster": 0.74, "HSE06-D3(BJ)": 0.72, "rev-vdW-DF2": 0.5, "RPBE": 0.86, "ωB97M-V": 0.66}, "agreement": "The slab's 4 methods with dispersion span 0.22 eV, or 37% of r²SCAN+rVV10's value.", "zero_point_term_to_add_eV": {"r²SCAN+rVV10": -0.06}}, {"quantity": "adsorption energy", "definition": "The energy of the adsorbed complex less that of the reactants apart. It's negative where the gas binds, before it reacts. Only places near the reacting sites were searched.", "eV": {"r²SCAN+rVV10": -0.66, "CCSD(T) on a cluster": -0.71, "HSE06-D3(BJ)": -0.88, "rev-vdW-DF2": -0.65, "RPBE": 0.34, "ωB97M-V": -0.73}, "agreement": "The slab's 4 methods with dispersion agree on the sign, and span 0.23 eV, or 35% of r²SCAN+rVV10's value. RPBE, without dispersion, has the opposite sign to r²SCAN+rVV10.", "zero_point_term_to_add_eV": {"r²SCAN+rVV10": 0.04}}, {"quantity": "reaction energy", "definition": "The energy of the products apart less that of the reactants apart. It's negative where the step releases energy. The surface after was relaxed from this path's end, and may not be in its lowest form.", "eV": {"r²SCAN+rVV10": -0.47, "CCSD(T) on a cluster": -0.5, "HSE06-D3(BJ)": -0.47, "rev-vdW-DF2": -0.45, "RPBE": -0.43, "ωB97M-V": -0.49}, "agreement": "The slab's 4 methods with dispersion agree on the sign, and span 0.04 eV, or 9% of r²SCAN+rVV10's value. RPBE, without dispersion, has the same sign as r²SCAN+rVV10.", "zero_point_term_to_add_eV": {"r²SCAN+rVV10": -0.02}}, {"quantity": "reaction energy to the lowest product found", "definition": "The same equation's energy, to the lowest product of a separate search over sites and conformers, which a learned potential proposed and DFT relaxed. No path to that product was calculated. This case's series take this value. Its route or site, before it relaxed: at an OH bonded to one Si, with that group's own hydrogen. In it O92 is bonded to Si71 and Si102; Si102 is bonded to H105, H104, H103 and O92.", "eV": {"r²SCAN+rVV10": -0.57, "HSE06-D3(BJ)": -0.62, "rev-vdW-DF2": -0.57, "RPBE": -0.41, "ωB97M-V": -0.59}, "agreement": "The slab's 4 methods with dispersion agree on the sign, and span 0.05 eV, or 9% of r²SCAN+rVV10's value. RPBE, without dispersion, has the same sign as r²SCAN+rVV10."}, {"quantity": "reaction energy before anything leaves", "definition": "The energy of the path's end less that of the reactants apart.", "eV": {"r²SCAN+rVV10": -1.02, "CCSD(T) on a cluster": -1.08, "HSE06-D3(BJ)": -1.13, "rev-vdW-DF2": -0.95, "RPBE": -0.17, "ωB97M-V": -1.1}, "agreement": "The slab's 4 methods with dispersion agree on the sign, and span 0.18 eV, or 18% of r²SCAN+rVV10's value. RPBE, without dispersion, has the same sign as r²SCAN+rVV10.", "zero_point_term_to_add_eV": {"r²SCAN+rVV10": 0.04}}, {"quantity": "desorption energy of what leaves", "definition": "The energy of the products apart less that of the path's end. It includes the surface's relaxation afterwards, and no barrier to it was searched for.", "eV": {"r²SCAN+rVV10": 0.56, "CCSD(T) on a cluster": 0.57, "HSE06-D3(BJ)": 0.66, "rev-vdW-DF2": 0.49, "RPBE": -0.25, "ωB97M-V": 0.61}, "agreement": "The slab's 4 methods with dispersion agree on the sign, and span 0.17 eV, or 30% of r²SCAN+rVV10's value. RPBE, without dispersion, has the opposite sign to r²SCAN+rVV10.", "zero_point_term_to_add_eV": {"r²SCAN+rVV10": -0.06}}], "rate_constants": {"about": "log₁₀ of rates in s⁻¹ over one saddle at one site, by harmonic transition-state theory. Each takes its method's energies, and r²SCAN+rVV10's quantum vibrations of the atoms that the zero-point terms cover, with those under 50 cm⁻¹ raised to that. The spread is that of the methods with dispersion. It isn't the whole error, since tunnelling, other paths, anharmonic motion and the other atoms' entropy are left out. None is given where a barrier is too low for the theory, or from a molecule that the method binds by under 3kT. They haven't been checked against measurements, and aren't rates of growth or etching.", "tables": [{"of": "From the gas over the saddle. It's for a free site and an ideal gas at 1 Torr, and holds while adsorbed molecules mostly desorb again. None is given where they would mostly fill the site.", "rates": [{"celsius": 100, "log10_per_second": {"r²SCAN+rVV10": 0.3, "CCSD(T) on a cluster": -1.0, "HSE06-D3(BJ)": 1.5, "rev-vdW-DF2": 1.4, "RPBE": -12.2, "ωB97M-V": 0.3}, "spread_in_decades": 2.5}, {"celsius": 200, "log10_per_second": {"r²SCAN+rVV10": 0.1, "CCSD(T) on a cluster": -1.0, "HSE06-D3(BJ)": 1.0, "rev-vdW-DF2": 0.9, "RPBE": -9.8, "ωB97M-V": 0.1}, "spread_in_decades": 2.0}, {"celsius": 300, "log10_per_second": {"r²SCAN+rVV10": -0.1, "CCSD(T) on a cluster": -0.9, "HSE06-D3(BJ)": 0.7, "rev-vdW-DF2": 0.6, "RPBE": -8.2, "ωB97M-V": -0.1}, "spread_in_decades": 1.6}, {"celsius": 400, "log10_per_second": {"r²SCAN+rVV10": -0.1, "CCSD(T) on a cluster": -0.9, "HSE06-D3(BJ)": 0.5, "rev-vdW-DF2": 0.5, "RPBE": -7.1, "ωB97M-V": -0.1}, "spread_in_decades": 1.4}]}, {"of": "From the adsorbed complex over the saddle. The molecule can desorb instead, so this doesn't rank gases by how readily they react.", "rates": [{"celsius": 100, "log10_per_second": {"r²SCAN+rVV10": 4.3, "CCSD(T) on a cluster": 2.2, "HSE06-D3(BJ)": 2.5, "rev-vdW-DF2": 5.4, "RPBE": null, "ωB97M-V": 3.3}, "spread_in_decades": 3.2}, {"celsius": 200, "log10_per_second": {"r²SCAN+rVV10": 5.7, "CCSD(T) on a cluster": 4.1, "HSE06-D3(BJ)": 4.3, "rev-vdW-DF2": 6.6, "RPBE": null, "ωB97M-V": 4.9}, "spread_in_decades": 2.5}, {"celsius": 300, "log10_per_second": {"r²SCAN+rVV10": 6.6, "CCSD(T) on a cluster": 5.3, "HSE06-D3(BJ)": 5.5, "rev-vdW-DF2": 7.4, "RPBE": null, "ωB97M-V": 6.0}, "spread_in_decades": 2.1}, {"celsius": 400, "log10_per_second": {"r²SCAN+rVV10": 7.3, "CCSD(T) on a cluster": 6.1, "HSE06-D3(BJ)": 6.3, "rev-vdW-DF2": 7.9, "RPBE": null, "ωB97M-V": 6.7}, "spread_in_decades": 1.8}]}, {"of": "Backwards from the path's end over the saddle. The molecule can desorb instead, so this doesn't rank gases by how readily they react.", "rates": [{"celsius": 100, "log10_per_second": {"r²SCAN+rVV10": -1.2, "CCSD(T) on a cluster": -3.3, "HSE06-D3(BJ)": -1.5, "rev-vdW-DF2": 0.9, "RPBE": null, "ωB97M-V": -2.3}, "spread_in_decades": 4.2}, {"celsius": 200, "log10_per_second": {"r²SCAN+rVV10": 1.2, "CCSD(T) on a cluster": -0.4, "HSE06-D3(BJ)": 1.1, "rev-vdW-DF2": 2.9, "RPBE": null, "ωB97M-V": 0.4}, "spread_in_decades": 3.3}, {"celsius": 300, "log10_per_second": {"r²SCAN+rVV10": 2.8, "CCSD(T) on a cluster": 1.5, "HSE06-D3(BJ)": 2.7, "rev-vdW-DF2": 4.2, "RPBE": null, "ωB97M-V": 2.1}, "spread_in_decades": 2.7}, {"celsius": 400, "log10_per_second": {"r²SCAN+rVV10": 3.9, "CCSD(T) on a cluster": 2.8, "HSE06-D3(BJ)": 3.8, "rev-vdW-DF2": 5.1, "RPBE": null, "ωB97M-V": 3.3}, "spread_in_decades": 2.3}]}]}, "notes": ["Where two minima follow each other on the path, the saddle between them wasn't located. They can differ in conformation or in bonding."], "states": {"about": "All of these are r²SCAN+rVV10's, unless a key names another method. An atom's number is its place in the cell, and a bonded neighbour is any atom within about 1.3 times the sum of the covalent radii, which at a saddle can be a mere contact. Energies count from the surface before the step, with any arriving gas far away. An imaginary wavenumber is from DFT's curvature along a direction that the optimiser's model gave, so its size is a lower limit. Stiff vibrations are the harmonic ones above 1300 cm⁻¹, of the atoms around the reacting bonds alone. A slab's gap and edges are those of the whole thin slab at its k-points, surface states and underside included, so they aren't the material's own. Where a molecule has no bound empty level, its LUMO is a state of its box. The dipole is the whole cell's, and is positive where its positive end is on top.", "in_order": [{"state": "the surface before the step", "is": "a minimum", "lengths_Å": {"H99–O96": 1.69, "O96–H97": 0.97, "O98–H99": 0.98}, "stiff_vibrations_per_cm": [3475, 3637], "bonded_neighbours_Å": {"O96": "H97 0.97, Si72 1.63", "H97": "O96 0.97", "O98": "H99 0.98, Si74 1.59", "H99": "O98 0.98"}, "bader_charges_e": {"O96": -1.46, "H97": 0.64, "O98": -1.49, "H99": 0.66}, "gap_eV": {"r²SCAN+rVV10": 6.22, "HSE06-D3(BJ)": 7.34}, "band_edges_from_the_vacuum_eV": {"r²SCAN+rVV10": {"highest_filled": -8.15, "lowest_empty": -1.93}, "HSE06-D3(BJ)": {"highest_filled": -9.09, "lowest_empty": -1.75}}, "dipole_e_Å": -0.49}, {"state": "the arriving gas", "is": "a molecule of Si₃NH₉", "lengths_Å": {"Si102–N107": 1.73}, "bonded_neighbours_Å": {"Si102": "H105 1.48, H104 1.48, H103 1.48, N107 1.73", "N107": "Si106 1.73, Si102 1.73, Si108 1.73"}, "bader_charges_e": {"Si102": 2.91, "N107": -2.41}, "homo_lumo_gap_eV": {"r²SCAN+rVV10": 5.72, "HSE06-D3(BJ)": 6.39}}, {"state": "the adsorbed complex", "is": "a minimum off the path, the lowest that was found with the gas whole, which may lie at another site", "energy_eV": -0.66, "lengths_Å": {"Si102–N107": 1.72, "H103–H101": 1.73, "Si102–H101": 2.73}, "bonded_neighbours_Å": {"H101": "O100 0.97", "Si102": "H104 1.48, H105 1.48, H103 1.50, N107 1.72", "H103": "Si102 1.50", "N107": "Si102 1.72, Si108 1.75, Si106 1.75"}, "bader_charges_e": {"H101": 0.62, "Si102": 2.9, "H103": -0.71, "N107": -2.4, "sum over the atoms from the gas": 0.05}, "gap_eV": {"r²SCAN+rVV10": 4.96, "HSE06-D3(BJ)": 5.77}, "dipole_e_Å": -0.42}, {"state": "the path's start", "is": "a minimum", "energy_eV": -0.57, "lengths_Å": {"H97–N107": 1.84, "Si102–O98": 3.56, "H99–O96": 1.61, "O96–H97": 0.99, "O98–H99": 0.98, "Si102–N107": 1.76}}, {"state": "the saddle", "is": "a saddle", "energy_eV": -0.07, "lengths_Å": {"H97–N107": 1.04, "Si102–O98": 2.32, "H99–O96": 1.18, "O96–H97": 1.84, "O98–H99": 1.21, "Si102–N107": 1.86}, "angles_deg": {"O96–H97–N107": 166, "Si102–N107–H97": 110, "H99–O98–Si102": 111, "N107–Si102–O98": 83, "H97–O96–H99": 71, "O98–H99–O96": 171}, "imaginary_wavenumber_per_cm": 184, "bonded_neighbours_Å": {"O96": "H99 1.18, Si72 1.59", "H97": "N107 1.04", "O98": "H99 1.21, Si74 1.59", "H99": "O96 1.18, O98 1.21", "Si102": "H104 1.47, H105 1.47, H103 1.51, N107 1.86", "N107": "H97 1.04, Si106 1.82, Si108 1.84, Si102 1.86"}, "bader_charges_e": {"O96": -1.55, "H97": 0.49, "O98": -1.55, "H99": 0.66, "Si102": 2.89, "N107": -2.12}, "gap_eV": {"r²SCAN+rVV10": 5.77, "HSE06-D3(BJ)": 6.68}, "dipole_e_Å": -0.08}, {"state": "intermediate 1", "is": "a minimum", "energy_eV": -0.2, "lengths_Å": {"H97–N107": 1.03, "Si102–O98": 1.87, "H99–O96": 1.0, "O96–H97": 2.16, "O98–H99": 1.54, "Si102–N107": 1.91}}, {"state": "the path's end", "is": "a minimum", "energy_eV": -1.02, "lengths_Å": {"H97–N107": 1.01, "Si102–O98": 1.67, "H99–O96": 0.97, "O96–H97": 3.07, "O98–H99": 1.73, "Si102–N107": 3.52}, "bonded_neighbours_Å": {"O96": "H99 0.97, Si72 1.61", "H97": "N107 1.01", "O98": "Si74 1.62, Si102 1.67", "H99": "O96 0.97", "Si102": "H104 1.47, H103 1.48, H105 1.48, O98 1.67", "N107": "H97 1.01, Si106 1.73, Si108 1.73"}, "bader_charges_e": {"O96": -1.5, "H97": 0.41, "O98": -1.68, "H99": 0.66, "Si102": 2.94, "N107": -2.0}, "gap_eV": {"r²SCAN+rVV10": 4.65, "HSE06-D3(BJ)": 5.48}, "dipole_e_Å": -0.46}, {"state": "the surface after the step", "is": "a minimum", "lengths_Å": {"Si102–O98": 1.66, "H99–O96": 0.97, "O98–H99": 1.74}, "stiff_vibrations_per_cm": [2242, 2256, 2262, 3596], "bonded_neighbours_Å": {"O96": "H99 0.97, Si72 1.62", "O98": "Si74 1.62, Si102 1.66", "H99": "O96 0.97", "Si102": "H104 1.48, H103 1.48, H105 1.48, O98 1.66"}, "bader_charges_e": {"O96": -1.49, "O98": -1.68, "H99": 0.65, "Si102": 2.94}, "gap_eV": {"r²SCAN+rVV10": 6.19, "HSE06-D3(BJ)": 7.33}, "band_edges_from_the_vacuum_eV": {"r²SCAN+rVV10": {"highest_filled": -7.99, "lowest_empty": -1.8}, "HSE06-D3(BJ)": {"highest_filled": -8.92, "lowest_empty": -1.59}}, "dipole_e_Å": -0.39}, {"state": "the leaving gas", "is": "a molecule of Si₂NH₇", "lengths_Å": {"H97–N107": 1.01}, "stiff_vibrations_per_cm": [2191, 2196, 2210, 2217, 2236, 2246, 3563], "bonded_neighbours_Å": {"H97": "N107 1.01", "N107": "H97 1.01, Si106 1.72, Si108 1.72"}, "bader_charges_e": {"H97": 0.39, "N107": -1.99}, "homo_lumo_gap_eV": {"r²SCAN+rVV10": 5.85, "HSE06-D3(BJ)": 6.37}}]}, "structures": {"about": "Positions in Å of the reacting groups and the atoms that hold them, with the vacuum along +z. The slab is periodic in its plane, so two bonded atoms may be printed a cell apart. The minima and saddles are r²SCAN+rVV10's.", "the path's start": "Si72 8.16 6.53 14.75; Si74 7.48 1.83 14.85; O96 7.85 5.29 15.76; H97 7.02 5.48 16.28; O98 7.69 2.74 16.14; H99 7.84 3.70 15.97; Si102 5.11 4.38 17.96; H103 3.96 4.53 18.89; H104 6.31 4.00 18.74; H105 4.79 3.36 16.94; Si106 6.10 7.19 18.13; N107 5.45 5.90 17.14; Si108 4.41 6.25 15.76; H109 5.64 6.95 19.53; H110 7.58 7.15 18.14; H111 5.62 8.50 17.67; H112 3.11 5.58 16.01; H113 4.22 7.71 15.65; H114 5.00 5.69 14.51", "the saddle": "Si72 8.27 6.40 14.72; Si74 7.38 1.95 14.85; O96 8.34 5.13 15.68; H97 6.70 5.29 16.51; O98 7.28 3.02 16.03; H99 7.86 4.06 15.78; Si102 5.43 3.42 17.37; H103 4.25 3.77 18.24; H104 6.42 2.93 18.34; H105 4.83 2.58 16.33; Si106 5.49 6.27 18.29; N107 5.73 5.17 16.86; Si108 4.62 5.68 15.48; H109 6.04 5.57 19.46; H110 6.22 7.52 18.00; H111 4.04 6.49 18.41; H112 3.38 4.91 15.74; H113 4.37 7.13 15.63; H114 5.27 5.30 14.22", "the path's end": "Si72 8.29 6.42 14.71; Si74 7.39 1.84 14.84; O96 8.49 5.08 15.60; H97 6.11 6.25 17.16; O98 7.22 2.81 16.12; H99 7.82 4.38 15.72; Si102 6.71 2.60 17.69; H103 5.24 2.62 17.75; H104 7.31 3.69 18.48; H105 7.22 1.29 18.16; Si106 4.33 5.58 18.53; N107 5.24 5.74 17.07; Si108 4.57 5.83 15.48; H109 5.20 5.03 19.61; H110 3.77 6.86 19.03; H111 3.21 4.65 18.27; H112 3.26 5.13 15.55; H113 4.34 7.22 15.02; H114 5.44 5.15 14.49"}, "run_times": ["search for the step's paths with the learned potential PET-MAD and D3(BJ) (114 atoms): 4,557 s on 16 vCPUs (AMD EPYC).", "first guesses at the step's saddles with the learned potential PET-MAD and D3(BJ) (114 atoms): 329 s on 16 vCPUs (Intel Xeon).", "searches for saddles and their ends with a learned potential, and not DFT, 3 runs (114 atoms): 58 to 200 s each on one shared H100.", "turning groups about their bonds, with no energies: 2 s on 4 vCPUs (AMD EPYC).", "relaxations with a learned potential, and not DFT, 2 runs (104 to 114 atoms): 35 to 53 s each on one shared H100.", "checks of the proposed structures with the learned potential PET-MAD and D3(BJ), 2 runs (114 atoms): 93 to 256 s each on 8 vCPUs (AMD EPYC, Intel Xeon).", "r²SCAN+rVV10 relaxation in our DFT code, with the learned potential PET-MAD choosing the steps, 11 runs (101 to 114 atoms): 30 to 60 s each on 16 vCPUs (AMD EPYC, Intel Xeon).", "r²SCAN+rVV10 single point in our DFT code, with a search for lower electronic states, 15 runs (101 to 114 atoms): 40 to 81 s each on 16 vCPUs (AMD EPYC).", "r²SCAN+rVV10 relaxation of a molecule in our DFT code, with the learned potential PET-MAD choosing the steps, 3 runs (10 to 13 atoms): 25 to 46 s each on 8 vCPUs (AMD EPYC).", "r²SCAN+rVV10 single point of a molecule in our DFT code, with a search for lower electronic states, 3 runs (10 to 13 atoms): 26 to 46 s each on 8 vCPUs (AMD EPYC).", "r²SCAN+rVV10 search for saddles and their ends in our DFT code, with the learned potential PET-MAD choosing the steps, 2 runs (114 atoms): 410 to 1,725 s each on 16 vCPUs (AMD EPYC, Intel Xeon).", "search for the lowest product with the learned potential PET-MAD and D3(BJ) (114 atoms): 452 s on 16 vCPUs (Intel Xeon).", "rev-vdW-DF2 single point in our DFT code, with a search for lower electronic states, 2 runs (101 to 104 atoms): 30 to 42 s each on 16 vCPUs (AMD EPYC).", "RPBE single point in our DFT code, with a search for lower electronic states, 2 runs (101 to 104 atoms): 18 to 27 s each on 16 vCPUs (AMD EPYC).", "HSE06-D3(BJ) single point in our DFT code, with a search for lower electronic states, 2 runs (101 to 104 atoms): 12 to 15 s each on one H200.", "ωB97M-V single point in our DFT code, with a search for lower electronic states, 2 runs (101 to 104 atoms): 21 to 30 s each on one H200.", "rev-vdW-DF2 single point of a molecule in our DFT code, with a search for lower electronic states, 2 runs (10 to 13 atoms): 20 to 24 s each on 8 vCPUs (AMD EPYC).", "RPBE single point of a molecule in our DFT code, with a search for lower electronic states, 2 runs (10 to 13 atoms): 12 to 13 s each on 8 vCPUs (AMD EPYC).", "HSE06-D3(BJ) single point of a molecule in our DFT code, with a search for lower electronic states, 2 runs (10 to 13 atoms): 22 to 32 s each on 8 vCPUs (AMD EPYC).", "ωB97M-V single point of a molecule in our DFT code, with a search for lower electronic states, 2 runs (10 to 13 atoms): 75 to 98 s each on 8 vCPUs (AMD EPYC).", "rev-vdW-DF2 single points on 4 structures in our DFT code, with a search for lower electronic states (114 atoms): 194 s on 16 vCPUs (AMD EPYC).", "RPBE single points on 4 structures in our DFT code, with a search for lower electronic states (114 atoms): 117 s on 16 vCPUs (AMD EPYC).", "HSE06-D3(BJ) single points on 4 structures in our DFT code, with a search for lower electronic states (114 atoms): 48 s on one H200.", "ωB97M-V single points on 4 structures in our DFT code, with a search for lower electronic states (114 atoms): 88 s on one H200.", "r²SCAN+rVV10 force constants by finite differences in our DFT code, 5 runs (101 to 114 atoms): 220 to 1,077 s each on 16 vCPUs (AMD EPYC).", "r²SCAN+rVV10 force constants by finite differences in our DFT code, 2 runs (10 to 13 atoms): 235 to 493 s each on 8 vCPUs (AMD EPYC).", "single points of a molecule or a capped cluster in HSE06-D3(BJ), ωB97M-V, r²SCAN+rVV10, in a triple-zeta basis, in our DFT code, 7 runs (10 to 25 atoms): 5 to 25 s each on 8 vCPUs (AMD EPYC).", "CCSD(T) of a molecule or a capped cluster in a triple-zeta basis, with MP2 in a quadruple-zeta one, in our DFT code, 4 runs (10 to 15 atoms): 19 to 52 s each on 8 vCPUs (AMD EPYC).", "CCSD(T) of a molecule or a capped cluster in a triple-zeta basis, with MP2 in a quadruple-zeta one, in our DFT code, 3 runs (25 atoms): 155 to 219 s each on 16 vCPUs (AMD EPYC)."]}